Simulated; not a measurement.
{"formula": "CeO2", "space_group": "Fm-3m", "property": "point defect", "of": {"defect": "N on O's site"}, "method": {"name": "r²SCAN supercell at one k-point, searched from several starting structures in PBEsol, corrected for its size, and set against HSE06's band edges, with the energies of the states that are stable or nearly so from a larger supercell of 117 atoms", "program": "VASP 6.6.1, with our DFT code for the band edges and the permittivity, and pydefect 0.10.1 for the correction", "known_error": "Twenty-four acceptors' levels were 0.26 eV from measured ones on average, and mostly too deep; formation energies were 0.5 eV off for Schottky and Frenkel pairs, nearly all in halides, and a like calculation of neutral oxygen vacancies was 0.8 eV off; those tests had no larger supercell, with which 21 acceptors' error fell from 0.22 to 0.16 eV."}, "notes": ["The remaining notes are on the crystal's structure and ground state.", "The gap in r²SCAN is typically 20 to 30% too narrow, by our tests."], "caution": "Some of these results are doubtful; see the notes after them.", "structure": {"cell": {"a": 5.438}, "sites": [["Ce", "4a", 0, 0, 0], ["O", "8c", 0.25, 0.25, 0.25]], "relaxed_in": "r²SCAN", "starting_structure": "a measured one from the Crystallography Open Database"}, "values": {"host_band_gap_eV": 3.51, "stable_charges": null, "transition_levels": [{"charges": "+3/+2", "above_valence_band_eV": 1.26, "below_conduction_band_eV": 2.25}, {"charges": "+2/+1", "above_valence_band_eV": null, "below_conduction_band_eV": null}, {"charges": "+1/-1", "above_valence_band_eV": null, "below_conduction_band_eV": null}], "formation_energy_with_fermi_level_at_valence_band_top_eV": {"+3": -2.29, "+2": -1.03, "+1": null, "0": 3.11, "-1": 4.56}, "formation_energy_with_fermi_level_in_mid_gap_eV": null, "growth_for_these_energies": {"favours_the_defect": "most", "chemical_potentials_from_elements_at_0_K_eV": {"N": -1.03, "O": -3.25}, "in_equilibrium_with": ["N₂ gas at 1000 K and 1 bar", "solid Ce₁₁O₂₀ from the Materials Project"]}, "unpaired_electrons": {"+3": 0, "+2": 1, "+1": 0, "-1": 0}, "capture_of_a_carrier": {"charge_before": 0, "captures": "electron", "zero_phonon_line_eV": 2.06, "relaxation_energy_eV": 0.58, "mean_phonon_energy_meV": 43, "huang_rhys_factor": 13.6, "classical_barrier_to_nonradiative_capture_eV": 0.94, "emission_peak_if_radiative_eV": 1.48, "emission_width_at_300_K_eV": 0.45}}, "ground_state": {"method": "r²SCAN", "program": "our DFT code", "energy_above_hull_meV_per_atom": 0, "magnetic_order": "none"}, "notes_on_the_results": {"notes": ["Charges from +3 to −1 were calculated, in a supercell of 60 atoms whose images lie 10.2 Å apart. There, at one mean-value k-point, away from Γ, VASP relaxed 17 defect structures with PBEsol, and then, with r²SCAN, the best at each charge that the defect held. A relaxation stops, often at its first step in the second functional, once it is predicted to gain under 4 meV more in the first or 8 meV in the second, and that gain is counted. One that runs out of steps may have up to 50 meV left. The size correction (after Kumagai and Oba) uses a static permittivity of 29.", "Aligned by the mean electrostatic potential, HSE06's valence-band top lies 0.56 eV below r²SCAN's, and its conduction-band bottom 0.79 eV above r²SCAN's, whose gap is 2.16 eV with the supercell's settings. Unless it is said below, a deep level stays put while those edges move, so its depth changes by that edge's shift.", "With r²SCAN, VASP also relaxed the states that are stable or nearly so in a larger supercell, of 117 atoms whose images lie 12.8 Å apart, and corrected them likewise. That changed their energies by +0.02 eV at +3, +0.01 eV at +2, 0.00 eV at +1, 0.00 eV at 0 and −0.01 eV at −1. The results include those changes, while the structures, the relaxation that follows a capture and any other state's energy are the first cell's. Counting from the valence-band top, the first cell alone gave (+3/+2) at 1.27 eV; (+2/−1) at 1.87 eV. Not all of that is settled.", "At a charge of −1, it has 4 Ce at 2.32 Å and 6 O at 2.75 Å, where O had 4 Ce at 2.35 Å and 6 O at 2.72 Å. At a charge of +2, with one unpaired electron and 75% of the atoms' spin on one N and one O, it has 5 O at 1.34 to 2.80 Å and 2 Ce at 2.37 Å, where O had 4 Ce at 2.35 Å and 6 O at 2.72 Å (of which 2 Ce are now 2.75 to 2.78 Å away and 1 O is now 3.06 Å away), and lies 0.6 Å off the site, and one O atom has moved 0.8 Å towards the defect's site. At a charge of +3, it has 3 O at 1.42 to 2.63 Å and 1 Ce at 2.35 Å, where O had 4 Ce at 2.35 Å and 6 O at 2.72 Å (of which 3 Ce are now 2.92 to 4.88 Å away and 4 O are now 3.06 to 4.67 Å away), and lies 2.4 Å off the site.", "At a charge of 0 the defect can capture an electron from the conduction-band bottom, which frees 2.06 eV. The atoms then move, by 2.0 amu^½ Å in mass-weighted distance, and give 0.58 eV to phonons, so the emission peaks at 1.48 eV. Of that relaxation, 0.21 eV is the correction for the cell's size, mostly for the ions' polarisation beyond it. The motion and its forces are only those within the cell. By the forces that set off that motion, the phonons' mean energy is 43 meV, and so the Huang–Rhys factor is 14. That makes the band 0.37 eV wide at half its height in the cold, and 0.45 eV at 300 K. The two states' parabolas cross 0.94 eV up, which is the classical barrier to capture without light. Any error in HSE06's gap passes into these energies. This capture is at the level (0/−1), 1.46 eV above the valence-band top and 2.06 eV below the conduction-band bottom. That isn't among the levels above, since the state at a charge of 0 misses being stable by 0.41 eV where it comes nearest. In that state, with one unpaired electron and 69% of the atoms' spin on one N, it has 4 Ce at 2.38 Å and 6 O at 2.64 to 2.75 Å, where O had 4 Ce at 2.35 Å and 6 O at 2.72 Å. Stiff modes rule the phonons' mean energy, so the Huang–Rhys factor is a lower bound. The electron is taken from its band's edge, though by this method it first traps itself in this crystal, by 0.26 eV, which would lower the zero-phonon line by as much. In our tests in GaN, this method's emission peaks were 0.15 to 0.9 eV too low.", "Much of the conduction-band bottom lies on Ce, whose 4f levels r²SCAN misplaces, so the defect's levels are less sure than usual.", "The closed shell at a charge of +1 came out unstable beside a stable open one, from whose structure it wasn't started. So a lower form or spin of it may have been missed, and its energy and levels aren't settled. That charge may be the lowest in mid-gap, so the energy there isn't settled.", "These numbers aren't settled, and are only for information. The charges that came out stable are +3, +2 and −1. With the Fermi level at the valence-band top, the formation energy came out at 1.20 eV at a charge of +1. Counted from the valence-band top, the runs put the level (+2/−1) at 1.86 eV. In mid-gap the formation energy came out at 2.48 eV.", "N₂ and O₂ are taken as no richer than at 1000 K and 1 bar, and all else is at 0 K. With the Fermi level less than 0.77 eV above the valence-band top its energy is below zero, so it would form until it had pushed the Fermi level back.", "Its structure at a charge of +1 isn't described here, and may differ by bonds that are broken or made. No charge more positive than +3 was calculated, though it may reach one, so a level may be missing, and the formation energy too high. At a charge of +3 it has moved so far that it is really an interstitial beside a vacancy. Only the nearest neighbours are listed, so longer bonds may be left out. HSE06 often makes so wide a gap too narrow, by a few tenths of an eV or, in the widest, by over 2 eV, so levels may lie further from one edge or both than is given, and one just inside the true gap may be missed. The edges' error also passes into the formation energies of charged states, and of those with a shallow or localised carrier."]}, "run_times": {"this_property": ["Our DFT code, r²SCAN single point (3 atoms, 6×6×6 k-mesh): 2 s on 4 vCPUs (AMD EPYC).", "Our DFT code, HSE06 single point with band energies (3 atoms, 6×6×6 k-mesh, bands at 4 k-points): 15 s on 16 vCPUs (AMD EPYC).", "Our DFT code, r²SCAN single point with band energies (3 atoms, 432 k-points, bands at 4 k-points): 3 s on 4 vCPUs (AMD EPYC).", "Our DFT code, r²SCAN DFPT Γ-point phonons, permittivity and Born charges with their ground state (3 atoms, 7×7×7 k-mesh, 8×8×8 k-mesh for the field's response in a reduced basis, 12×12×12 k-mesh for the sum of the electric susceptibility): 41 s on 4 vCPUs (AMD EPYC).", "pydefect, finite-size charge corrections, 24 runs: 1 to 2 s each on 4 vCPUs, summing to 45 s.", "Its runs, timed or not, include those on the perfect crystal, and any on an element, but not those behind its hull of competing phases."]}}